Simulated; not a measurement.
{"formula": "Mg2Ni2Al3", "space_group": "C2/m", "property": "relaxed structure and formation energy", "method": {"name": "r²SCAN", "program": "dft", "known_error": "On alloys and other crystals with few anions or none in our tests, it missed measured formation enthalpies by 0.05 eV per atom and volumes by 1.5% on average. Its competing phases and elements may have used any of our builds. Put on one zero, their energies agreed within 0.13 meV per atom in nine of ten, but about one magnetic run in fifty ended in another state."}, "notes": ["A learned potential took the relaxation's first steps, and DFT finished it. No distortion of lower symmetry was looked for, except any that an order of spins or orbitals brings, so the crystal may be unstable against one.", "The hull is built from a list of measured and predicted phases of these elements, in the same method. Most of those were relaxed by a learned potential and then loosely by DFT, which in a few left the potential's cell as it was.", "In our tests the cohesive energies of 22 transition metals missed by 0.4 eV per atom on average, and a compound carries its elements' errors in proportion.", "The states at the Fermi level are averaged over about 0.1 eV.", "A label such as Al1 counts that element's sites, in the structure's order.", "The formation energy is relative to hcp Mg, ferromagnetic fcc Ni and fcc Al.", "Our list of phases has no other structure of this formula, so none was compared."], "structure": {"cell": {"a": 9.216, "b": 3.909, "c": 6.552, "beta": 113.85}, "sites": [["Mg", "4i", 0.3495, 0, 0.2074], ["Ni", "4i", 0.3725, 0, 0.7992], ["Al", "2a", 0, 0, 0], ["Al", "4i", 0.1398, 0, 0.4463]], "relaxed_in": "r²SCAN", "before_relaxation": {"source": "a calculated one from the Alexandria database", "space_group": "C2/m", "cell": {"a": 9.238, "b": 3.937, "c": 6.614, "beta": 113.58}, "sites": [["Mg", "4i", 0.3491, 0, 0.2067], ["Ni", "4i", 0.3711, 0, 0.7989], ["Al", "2a", 0, 0, 0], ["Al", "4i", 0.1385, 0, 0.4463]]}}, "values": {"formation_energy_eV_per_atom": -0.39, "energy_above_hull_meV_per_atom": 67, "cohesive_energy_eV_per_atom": 3.75, "band_gap_eV": 0.0, "states_at_fermi_level_per_eV_per_atom": 0.28, "unenhanced_sommerfeld_coefficient_mJ_per_K2_per_mol_of_atoms": 0.66, "density_g_per_cm3": 3.8, "volume_Å3_per_atom": 15.42, "magnetic_order": "none", "dimensions_of_bonding": 3, "is_polar": false, "nearest_neighbours_Å": {"Ni–Al": 2.38, "Mg–Ni": 2.58}, "neighbours": {"Mg": "4 Ni (1 at 2.58, 1 at 2.77 and 2 at 2.82 Å), 8 Al at 2.94 to 3.17 Å and 2 Mg at 3.25 Å", "Ni": "5 Al (2 at 2.38, 1 at 2.44 and 2 at 2.50 Å), 4 Mg (1 at 2.58, 1 at 2.77 and 2 at 2.82 Å) and 1 Ni at 2.73 Å", "Al1": "4 Ni at 2.38 Å, 2 Al at 2.68 Å and 6 Mg (2 at 2.95 and 4 at 3.02 Å) [distorted icosahedron]", "Al2": "3 Ni (1 at 2.44 and 2 at 2.50 Å), 4 Al (1 at 2.68, 2 at 2.70 and 1 at 2.93 Å) and 5 Mg (1 at 2.94, 2 at 2.97 and 2 at 3.17 Å)"}, "lowest_mixture_of_other_formulas": [{"formula": "Ni2Al3", "space_group": "P-3m1", "share_of_atoms": 0.714, "formation_energy_eV_per_atom": -0.64, "structure_is_from": "the Materials Project"}, {"formula": "Mg", "share_of_atoms": 0.286}], "energy_above_that_mixture_meV_per_atom": 67}, "notes_on_the_results": {"notes": ["The relaxed crystal is itself among the listed phases, one from Alexandria.", "No lower state came from starting with parallel spins."]}, "run_times": {"relaxation_and_ground_state": ["The learned potential PET-OMat, first guess at the structure, which DFT may not use (7 atoms): 8 s on 4 vCPUs (AMD EPYC).", "r²SCAN single point, 4 runs (7 atoms): from 7 s (288 k-points, light settings) to 12 s (288 k-points, spin-polarised, light settings) on 4 vCPUs (AMD EPYC), summing to 39 s.", "r²SCAN single point (7 atoms, 864 k-points): 7 s on 16 vCPUs (AMD EPYC).", "r²SCAN relaxation, 2 runs (7 atoms): 9 s (400 k-points, 6 steps) and 12 s (864 k-points, 4 steps) on 16 vCPUs (AMD EPYC).", "r²SCAN single point with band energies (7 atoms, 400 k-points, bands at 514 k-points): 9 s on 16 vCPUs (AMD EPYC).", "Together these used 13 vCPU-minutes."]}}